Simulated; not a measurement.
{"formula": "BaNp(PO4)2", "space_group": "C2/c", "property": "phonon spectrum", "method": {"name": "harmonic phonons by finite displacements in r²SCAN", "program": "The DFT code for the forces and phonopy 4.13 for the interpolation, with our own scripts for the force constants and sums", "known_error": "In our tests of r²SCAN on magnetic insulators, mostly with a U, the highest optical frequency at Γ, without any longitudinal shift, was typically 1% from the measured one and at worst 35% (17 crystals), and the entropy, which lacks the spins' part, up to 22% too low (4)."}, "notes": ["The force constants are from frozen waves at 6 distinct wavevectors, on a superlattice that is at least 10 Å across.", "The LO–TO splitting is from Born charges and ε∞ found by perturbation theory with PBEsol+U, on the crystal as relaxed in PBEsol+U, with a U of 4 eV on Np, so the longitudinal modes and the highest frequency are less sure than the rest.", "The optical frequencies at Γ are without the shift of the longitudinal modes.", "The sums over the modes are given whether or not the crystal survives to each temperature, and leave out anharmonicity, thermal expansion and the spins' part.", "An instability between the calculated wavevectors could be missed, as could a weak one to a uniform strain.", "The Debye temperature is that of a Debye spectrum with the same mean frequency, and can lie far from the usual one, which rests on the sound waves.", "The dispersion's lines are in the reciprocal axes of the conventional cell, and run from Γ up to the wave that doubles the primitive cell. A point with * is interpolated, which is least sure for the lowest branches, and can make a real mode imaginary. At ζ = 0 the longitudinal modes have their shift for that direction.", "Wavevectors q are in the reciprocal axes of the conventional cell.", "The vibrations are calculated without spin–orbit coupling, which can shift them with such heavy atoms.", "We haven't tested the vibrations of any compound of Np, Pu, Am or Cm against measurement.", "The remaining notes are on the crystal's structure and ground state.", "A partly filled 5f shell has several states in r²SCAN, and a calculation can end in one that is up to 0.1 eV per atom above the lowest, with another gap and another ranking of the magnetic orders.", "The ground state's moments on neptunium are the spins alone, without the orbital moments that spin–orbit coupling brings. The real moments on neptunium, and their order, may be quite different, or they may vanish.", "r²SCAN puts the filled 5f levels of neptunium too high and the empty ones too low, so the real gap may be much wider than r²SCAN's, as it was by 1.5 to 2 eV in our tests of three dioxides.", "With spin–orbit coupling a gap in r²SCAN is usually too narrow, so it needn't be nearer the real one than the gap without.", "r²SCAN can choose the wrong magnetic order, or give one to a crystal that really has none."], "caution": "The crystal's structure or ground state is in some doubt; see the notes after the results.", "structure": {"cell": {"a": 12.659, "b": 5.401, "c": 9.46, "beta": 102.44}, "sites": [["Ba", "4c", 0.25, 0.25, 0], ["Np", "4e", 0, 0.1855, 0.25], ["P", "8f", 0.0874, 0.2615, 0.6107], ["O", "8f", 0.0316, 0.1858, 0.9099], ["O", "8f", 0.1089, 0.4843, 0.1849], ["O", "8f", 0.1218, 0.2809, 0.4639], ["O", "8f", 0.1508, 0.0521, 0.7034]], "relaxed_in": "r²SCAN", "starting_structure": "a calculated one from the Materials Project"}, "values": {"has_imaginary_modes": false, "highest_frequency_cm-1": 1133, "optical_frequencies_at_gamma_cm-1": [53, 63, 73, 80, 80, 82, 93, 97, 120, 126, 145, 163, 164, 184, 184, 187, 189, 197, 201, 205, 210, 213, 217, 219, 226, 231, 241, 248, 250, 263, 268, 268, 280, 400, 408, 410, 420, 434, 436, 452, 486, 524, 527, 538, 550, 554, 556, 562, 562, 598, 607, 613, 640, 942, 943, 945, 953, 975, 979, 1001, 1003, 1007, 1009, 1016, 1047, 1052, 1057, 1058, 1093], "highest_longitudinal_frequency_at_gamma_cm-1": 1131, "frequencies_at_zone_boundary_cm-1": {"q = (1, 0, 0)": [31, 32, 49, 49, 60, 66, 80, 81, 86, 100, 103, 131, 140, 158, 162, 165, 168, 178, 190, 192, 196, 198, 202, 204, 219, 224, 225, 239, 239, 241, 248, 256, 262, 264, 267, 291, 403, 403, 404, 429, 433, 438, 454, 486, 524, 530, 540, 546, 552, 557, 562, 562, 602, 615, 628, 642, 943, 943, 944, 954, 973, 980, 992, 1006, 1009, 1014, 1014, 1041, 1052, 1053, 1100, 1104], "q = (0, 0, 1/2)": [41, 41, 47, 47, 62, 62, 73, 73, 81, 81, 114, 114, 144, 144, 174, 174, 182, 182, 190, 190, 194, 194, 209, 209, 215, 215, 229, 229, 241, 241, 256, 256, 261, 261, 292, 292, 408, 408, 418, 418, 434, 434, 471, 471, 530, 530, 552, 552, 555, 555, 562, 562, 600, 600, 629, 629, 942, 942, 949, 949, 991, 991, 1004, 1004, 1009, 1009, 1053, 1053, 1055, 1055, 1093, 1093], "q = (1, 0, 1/2)": [48, 48, 60, 60, 62, 62, 69, 69, 91, 91, 106, 106, 151, 151, 172, 172, 181, 181, 187, 187, 189, 189, 205, 205, 222, 222, 229, 229, 243, 243, 248, 248, 262, 262, 290, 290, 404, 404, 422, 422, 434, 434, 474, 474, 531, 531, 535, 535, 555, 555, 562, 562, 617, 617, 623, 623, 942, 942, 949, 949, 985, 985, 1002, 1002, 1006, 1006, 1044, 1044, 1051, 1051, 1096, 1096], "q = (1/2, 1/2, 1/2)": [53, 56, 61, 72, 74, 77, 83, 85, 93, 104, 106, 110, 134, 139, 162, 169, 178, 181, 189, 190, 200, 207, 214, 216, 226, 226, 238, 238, 239, 241, 250, 256, 257, 267, 286, 288, 389, 394, 412, 419, 441, 447, 475, 484, 521, 521, 539, 542, 558, 558, 572, 573, 607, 609, 613, 616, 942, 943, 946, 947, 979, 984, 989, 993, 1014, 1020, 1040, 1049, 1058, 1059, 1116, 1123], "q = (1/2, 1/2, 0)": [55, 57, 66, 67, 81, 81, 89, 93, 96, 104, 104, 107, 138, 145, 163, 166, 169, 179, 181, 189, 192, 216, 218, 223, 226, 229, 232, 235, 241, 249, 251, 261, 262, 262, 270, 281, 388, 395, 413, 432, 437, 443, 477, 480, 522, 524, 536, 546, 551, 561, 563, 583, 605, 611, 613, 617, 940, 942, 945, 950, 974, 979, 992, 996, 1020, 1028, 1033, 1043, 1055, 1067, 1112, 1126]}, "dispersion_cm-1": {"(ζ, 0, 0)": {"ζ = 0": [0, 0, 0, 53, 63, 73, 80, 80, 82, 93, 97, 126, 139, 145, 163, 165, 184, 187, 189, 197, 201, 201, 210, 213, 217, 219, 226, 231, 241, 246, 250, 251, 263, 268, 269, 280, 400, 408, 410, 420, 434, 436, 453, 486, 524, 530, 538, 550, 554, 556, 561, 562, 607, 613, 625, 640, 942, 943, 945, 953, 975, 979, 1001, 1003, 1009, 1014, 1016, 1047, 1052, 1057, 1093, 1099], "ζ = 1/2*": [19, 20, 52, 55, 59, 68, 70, 81, 85, 94, 102, 129, 140, 149, 165, 165, 177, 182, 190, 196, 198, 201, 205, 208, 218, 224, 227, 229, 239, 246, 255, 256, 256, 263, 269, 286, 400, 404, 408, 427, 432, 437, 453, 486, 524, 530, 539, 548, 553, 556, 562, 562, 604, 614, 627, 641, 942, 943, 944, 954, 974, 980, 995, 1007, 1009, 1013, 1014, 1042, 1055, 1055, 1098, 1099], "ζ = 1": [31, 32, 49, 49, 60, 66, 80, 81, 86, 100, 103, 131, 140, 158, 162, 165, 168, 178, 190, 192, 196, 198, 202, 204, 219, 224, 225, 239, 239, 241, 248, 256, 262, 264, 267, 291, 403, 403, 404, 429, 433, 438, 454, 486, 524, 530, 540, 546, 552, 557, 562, 562, 602, 615, 628, 642, 943, 943, 944, 954, 973, 980, 992, 1006, 1009, 1014, 1014, 1041, 1052, 1053, 1100, 1104]}, "(0, ζ, 0)": {"ζ = 0": [0, 0, 0, 53, 69, 73, 80, 82, 84, 93, 97, 120, 126, 147, 163, 164, 184, 184, 189, 195, 201, 205, 210, 211, 217, 218, 219, 226, 231, 248, 250, 263, 268, 268, 272, 308, 400, 408, 410, 434, 434, 436, 452, 486, 524, 527, 550, 550, 556, 558, 561, 562, 598, 607, 625, 640, 942, 943, 945, 953, 975, 979, 1001, 1007, 1009, 1016, 1033, 1052, 1057, 1058, 1093, 1131], "ζ = 1/2*": [54, 59, 64, 71, 72, 86, 87, 95, 97, 103, 105, 108, 138, 145, 163, 165, 176, 178, 184, 185, 190, 216, 217, 225, 226, 228, 230, 238, 242, 243, 249, 261, 262, 263, 271, 282, 389, 393, 414, 433, 437, 442, 477, 480, 521, 525, 536, 546, 552, 560, 562, 583, 604, 612, 613, 617, 940, 942, 945, 950, 974, 978, 993, 996, 1019, 1028, 1033, 1044, 1051, 1073, 1111, 1125], "ζ = 1": [31, 32, 49, 49, 60, 66, 80, 81, 86, 100, 103, 131, 140, 158, 162, 165, 168, 178, 190, 192, 196, 198, 202, 204, 219, 224, 225, 239, 239, 241, 248, 256, 262, 264, 267, 291, 403, 403, 404, 429, 433, 438, 454, 486, 524, 530, 540, 546, 552, 557, 562, 562, 602, 615, 628, 642, 943, 943, 944, 954, 973, 980, 992, 1006, 1009, 1014, 1014, 1041, 1052, 1053, 1100, 1104]}, "(0, 0, ζ)": {"ζ = 0": [0, 0, 0, 57, 63, 78, 80, 80, 82, 93, 97, 120, 140, 145, 163, 182, 184, 187, 189, 190, 197, 201, 207, 210, 213, 217, 219, 226, 231, 241, 250, 263, 268, 268, 280, 304, 408, 410, 414, 420, 434, 436, 454, 486, 527, 538, 550, 550, 554, 556, 561, 562, 598, 607, 613, 640, 942, 943, 945, 953, 979, 1001, 1002, 1003, 1009, 1016, 1047, 1052, 1057, 1057, 1084, 1093], "ζ = 1/4*": [18, 27, 39, 55, 63, 66, 75, 79, 81, 88, 105, 118, 141, 146, 167, 179, 183, 184, 188, 189, 197, 201, 205, 210, 213, 217, 223, 234, 235, 237, 254, 260, 263, 267, 284, 300, 408, 410, 415, 420, 434, 435, 460, 482, 528, 535, 551, 552, 554, 556, 562, 562, 599, 603, 620, 637, 941, 944, 946, 952, 983, 999, 1003, 1004, 1009, 1012, 1049, 1053, 1055, 1056, 1088, 1094], "ζ = 1/2": [41, 41, 47, 47, 62, 62, 73, 73, 81, 81, 114, 114, 144, 144, 174, 174, 182, 182, 190, 190, 194, 194, 209, 209, 215, 215, 229, 229, 241, 241, 256, 256, 261, 261, 292, 292, 408, 408, 418, 418, 434, 434, 471, 471, 530, 530, 552, 552, 555, 555, 562, 562, 600, 600, 629, 629, 942, 942, 949, 949, 991, 991, 1004, 1004, 1009, 1009, 1053, 1053, 1055, 1055, 1093, 1093]}}, "density_of_states": {"bin_width_cm-1": 100, "percent_of_modes": [13, 16, 21, 2, 9, 11, 6, 0, 0, 10, 10, 2]}, "mean_frequency_cm-1": 453, "mean_frequency_by_element_cm-1": {"Ba": 80, "Np": 121, "P": 636, "O": 495}, "debye_temperature_of_the_mean_frequency_K": 868, "widest_gap_cm-1": 298, "branch_groups": [{"branches": 36, "range_cm-1": [0, 308], "kinetic_energy_percent": {"O": 56, "Ba": 17, "Np": 16, "P": 11}}, {"branches": 8, "range_cm-1": [388, 486], "kinetic_energy_percent": {"O": 97}}, {"branches": 8, "range_cm-1": [520, 583], "kinetic_energy_percent": {"O": 77, "P": 23}}, {"branches": 4, "range_cm-1": [598, 642], "kinetic_energy_percent": {"O": 78, "P": 21}}, {"branches": 4, "range_cm-1": [940, 954], "kinetic_energy_percent": {"O": 97}}, {"branches": 12, "range_cm-1": [972, 1133], "kinetic_energy_percent": {"O": 58, "P": 42}}], "zero_point_energy_meV_per_atom": 84.2, "vibrational_free_energy_meV_per_atom": {"50 K": 84, "100 K": 82, "200 K": 72, "298 K": 55, "600 K": -29, "1000 K": -193}, "vibrational_entropy_J_per_K_mol_atoms": {"50 K": 2.0, "100 K": 6.0, "200 K": 13.4, "298 K": 19.5, "600 K": 33.2, "1000 K": 44.9}, "isochoric_heat_capacity_J_per_K_mol_atoms": {"50 K": 3.6, "100 K": 8.0, "200 K": 13.6, "298 K": 17.0, "600 K": 21.8, "1000 K": 23.7}, "isochoric_specific_heat_at_298_K_J_per_g_K": 0.361, "mean_on_site_force_constant_N_per_m": {"Ba": 65, "Np": 308, "P": 989, "O": 322}, "rms_displacement_along_one_axis_at_298_K_Å": {"Ba": 0.111, "Np": 0.074, "P": 0.075, "O": 0.096}, "rms_displacement_along_one_axis_at_0_K_Å": {"Ba": 0.042, "Np": 0.029, "P": 0.04, "O": 0.058}, "rms_displacement_by_axis_at_298_K_Å": {"Ba": {"a": 0.086, "b": 0.121, "c": 0.123}, "Np": {"a": 0.076, "b": 0.07, "c": 0.077}, "P": {"a": 0.077, "b": 0.072, "c": 0.075}, "O": {"a": 0.095, "b": 0.094, "c": 0.1}}}, "ground_state": {"method": "r²SCAN", "program": "dft", "energy_above_hull_meV_per_atom": 0, "magnetic_order": "antiferromagnetic", "kind_of_order_is_decided_in_this_method": false}, "notes_on_the_results": {"notes": ["The zone's boundary is listed only where a wave doubles the cell. The softest mode there has 56% of its kinetic energy on Np, 30% on O and 14% on P, and moves the atoms mostly along c.", "The forces are those of its calculated antiferromagnetic order at 0 K.", "The remaining notes are on the crystal's structure and ground state.", "The magnetic order is undecided, since the lowest states are too close to rank with confidence.", "The gap depends on the order: in r²SCAN and on the same k-points, another state, with a net moment of 3.0 μB per formula unit, has a gap that is 0.12 eV narrower."]}, "run_times": {"this_property": ["r²SCAN single point, 172 runs (spin-polarised): from 1.7 min (24 atoms, 120 k-points) to 8.4 min (48 atoms, 60 k-points) on 16 vCPUs (AMD EPYC), summing to 15 h.", "PBEsol+U single point, 4 runs (24 atoms, spin-polarised): from 22 s (24 k-points, light settings) to 68 s (30 k-points) on 4 vCPUs (AMD EPYC), summing to 2.6 min.", "PBEsol+U single point (24 atoms, 120 k-points, spin-polarised): 54 s on 16 vCPUs (AMD EPYC).", "PBEsol+U search for the lowest filling of the orbitals, 2 runs (24 atoms, 9 k-points, spin-polarised, light settings): 19 to 58 s each on 4 vCPUs (AMD EPYC).", "PBEsol+U relaxation (24 atoms, 30 k-points, spin-polarised, 7 steps): 1.7 min on 16 vCPUs (AMD EPYC).", "PBEsol+U single point with band energies, 2 runs (24 atoms, 120 k-points, spin-polarised): 50 s (bands at 34 k-points) and 56 s (bands at 78 k-points) on 16 vCPUs (AMD EPYC).", "PBEsol+U DFPT permittivity and Born charges with their ground state (24 atoms, 50 k-points, spin-polarised): 7.0 min on 16 vCPUs (AMD EPYC).", "phonopy, phonon spectrum and thermal properties from given force constants (24 atoms): 13 s on 4 vCPUs (AMD EPYC).", "phonopy, phonon density of states from given force constants (24 atoms): 6 s on 4 vCPUs (AMD EPYC).", "phonopy, phonon dispersion from given force constants (24 atoms): 1 s on 4 vCPUs (AMD EPYC).", "Together these used 245 vCPU-hours."]}}